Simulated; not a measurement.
{"formula": "Ba3V4O13", "space_group": "C2/c", "property": "relaxed structure and ground state", "method": {"name": "HSEsol", "program": "dft", "in_general": "The crystal is relaxed with density functional theory in a plane-wave PAW code, using HSEsol, a hybrid of PBEsol with a quarter of exact exchange at short range, with spin. DFT starts from a learned potential's guess (PET-MAD or PET-OMat) where that lies near the starting structure, and from the starting structure too where the guess goes far. A few collinear magnetic orders are tried wherever a moment survives, and the relaxation keeps the starting symmetry unless such an order lowers it. All this is at 0 K, for perfectly ordered crystals, without zero-point energy, spin–orbit coupling, a Hubbard U or long-range dispersion forces. Here r²SCAN relaxes each crystal first and searches its magnetic orders. HSEsol then relaxes it again on a coarser k-mesh, and its energy is corrected to the usual mesh by the change that r²SCAN shows between the two. In HSE06, where we tested it, that leaves an error of about 2 meV per atom in an insulator, and up to 20 in a metal. Where both functionals give a crystal no moments and a gap of over 0.15 eV, and r²SCAN shows that the coarser mesh displaces its structure, that is corrected in the same way.", "caveats": ["HSEsol keeps HSE06's screening length, which HSE06's authors chose partly by its agreement with 13 solids' measured band gaps, and this crystal may have been among them."]}, "values": {"volume_Å3_per_atom": 16.45, "density_g_per_cm3": 4.16, "formation_energy_eV_per_atom": -2.863, "band_gap_eV": 4.71, "least_direct_gap_eV": 4.77, "magnetic_order": "none"}, "structure": {"cell": {"a": 15.731, "b": 8.802, "c": 10.161, "beta": 110.68}, "sites": [["Ba", "4e", 0, 0.0978, 0.25], ["Ba", "8f", 0.2016, 0.1742, 0.6876], ["V", "8f", 0.0895, 0.1936, -0.0039], ["V", "8f", 0.1102, 0.4742, 0.3618], ["O", "4e", 0, 0.4172, 0.25], ["O", "8f", 0.0201, 0.1579, 0.5435], ["O", "8f", 0.1076, 0.3939, -0.013], ["O", "8f", 0.128, 0.0982, 0.8872], ["O", "8f", 0.1436, 0.1396, 0.1619], ["O", "8f", 0.1625, 0.3188, 0.4348], ["O", "8f", 0.1666, 0.4561, 0.769]], "relaxed_in": "HSEsol", "starting_structure": "a measured one from the Crystallography Open Database", "before_relaxation": {"space_group": "C2/c", "cell": {"a": 16.1, "b": 8.947, "c": 10.173, "beta": 114.39}, "sites": [["Ba", "4e", 0, 0.1186, 0.25], ["Ba", "8f", 0.2056, 0.1639, 0.6982], ["V", "8f", 0.092, 0.1864, 0.0027], ["V", "8f", 0.1147, 0.4885, 0.3688], ["O", "4e", 0, 0.437, 0.25], ["O", "8f", 0.0202, 0.1669, 0.5463], ["O", "8f", 0.1273, 0.3801, 0.0062], ["O", "8f", 0.1277, 0.0811, 0.9004], ["O", "8f", 0.1455, 0.1336, 0.1771], ["O", "8f", 0.1645, 0.3283, 0.4408], ["O", "8f", 0.1674, 0.4442, 0.7731]]}}, "measured": ["Measured at an unlisted temperature: a = 16.100 Å, b = 8.947 Å, c = 10.173 Å and β = 114.39° (Gatehouse et al., Journal of Solid State Chemistry 71, 390, 1987; COD 1529972). The relaxed volume is 1.4% smaller. In the measured cell, the relaxed fractional coordinates put the farthest atom 0.32 Å from its measured place."], "notes_on_the_results": {"notes": ["Relaxed Ba₃V₄O₁₃: space group C2/c, 40 atoms in the primitive cell, 16.45 Å³ per atom, 4.16 g/cm³", "Neighbours: Ba1 has 11 O at 2.64 to 3.23 Å. Ba2 has 8 O at 2.71 to 2.89 Å [2 more O at 3.65 to 3.73 Å]. V1 and V2 have 4 O at 1.63 to 1.79 Å [VO₄ tetrahedron, angles 106 to 113°]. O1 has 2 V at 1.78 Å (147° apart) and 1 Ba at 2.81 Å. O2 and O5 have 1 V at 1.66 to 1.67 Å and 3 Ba at 2.71 to 3.17 Å. O3 has 2 V at 1.73 and 1.79 Å (138° apart). O4 and O7 have 1 V at 1.63 to 1.66 Å and 2 Ba at 2.64 to 2.75 Å. O6 has 1 V at 1.63 Å and 3 Ba (1 at 2.73, 1 at 2.83 and 1 at 3.23 Å). The shortest V–V distance is 3.29 Å and Ba–V 3.43 Å.", "DFT ends in this structure both from the starting structure and from a learned potential's guess. Those two relaxations were in r²SCAN, from whose result HSEsol went on.", "Formation energy: −2.863 eV per atom, from bcc Ba (space group Im-3m), bcc V (space group Im-3m, ferromagnetic in the lowest state that our search found in HSEsol, unlike the real metal) and O₂ molecules.", "Magnetism: no moments.", "r²SCAN had relaxed the crystal to 16.88 Å³ per atom.", "Band gap (HSEsol): 4.71 eV, indirect, from the zone-boundary point k = (0, 0, 0.5) to the zone-boundary point k = (1, 0, 0). The least direct gap is 4.77 eV, at the zone-boundary point k = (0.5, 0.5, −0.5). On this structure r²SCAN's gap is 3.55 eV, and its least direct gap is 3.60 eV. Here k is in the reciprocal axes of the conventional cell."]}, "run_times": {"this_calculation": ["The learned potential PET-OMat, first guess at the structure, which DFT may not use (40 atoms): 14 s on 4 vCPUs (AMD EPYC).", "r²SCAN single point, 4 runs (40 atoms): from 11 s (6 k-points) to 38 s (60 k-points) on 4 vCPUs, summing to 2.0 min.", "r²SCAN single point (40 atoms, 60 k-points): 14 s on 16 vCPUs (AMD EPYC).", "r²SCAN relaxation (40 atoms, 18 k-points, 9 steps): 4 s on one H100 GPU.", "r²SCAN relaxation (40 atoms, 12 k-points, 7 steps): 30 s on 4 vCPUs (AMD EPYC 9R45).", "HSEsol relaxation (40 atoms, 6 k-points, 9 steps): 11 min on 16 vCPUs (AMD EPYC).", "r²SCAN single point with band energies, 3 runs (40 atoms, 18 k-points): from 8 s (bands at 11 k-points) to 35 s (bands at 46 k-points) on 16 vCPUs, summing to 59 s.", "HSEsol single point with band energies (40 atoms, 12 k-points, bands at 3 k-points): 3.7 min on 32 vCPUs (Intel Xeon).", "Together these used 5.3 vCPU-hours and 4 s of an H100."]}}